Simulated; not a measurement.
{"formula": "Cs3Sm2TbTe6", "space_group": "C2/m", "property": "refractive index and optical absorption", "method": {"name": "r²SCAN+rVV10 by independent particles, moved to HSE06's gap, without excitons, local fields, phonons or spin–orbit coupling", "program": "our DFT code", "known_error": "We have no test with 4f electrons held in the core, and in our tests on 54 other crystals with direct gaps over 1.2 eV, it missed the refractive index measured below the gap by 3% on average."}, "notes": ["If p, d or f levels of Te form a band edge, spin–orbit coupling mixes them, which can brighten a weak or forbidden transition, though not one that parity forbids. The 4f electrons of Sm and Tb are held in the core, so every transition from or to them is missing, and the real crystal can absorb light below these onsets.", "The onsets share the error of HSE06's gap. In our tests on six semiconductors with 4f electrons in the core, HSE06's gap was narrower than the measured one, mostly an edge of absorption, by 0.35 eV on average and by up to 0.6.", "Coordinates of k are in the reciprocal axes of the conventional cell.", "The remaining notes are on the crystal's structure and ground state.", "Sm and Tb are calculated as trivalent, with their 4f electrons held in the core, so those moments and levels are left out. Their PAW files are pslibrary's, regenerated with an added f projector that was set by agreement with VASP.", "Sm's empty 4f level may really lie below the conduction band, and narrow the gap.", "The gap in r²SCAN+rVV10 is typically 20 to 30% too narrow, by our tests.", "With spin–orbit coupling a gap in r²SCAN+rVV10 is usually too narrow, so it needn't be nearer the real one than the gap without.", "The ground state's values with spin–orbit coupling are our DFT code's without it, plus the changes that VASP finds in r²SCAN, since our DFT code can't add it with our PAW files that hold 4f electrons in the core."], "caution": "Some of these results are doubtful; see the notes after them.", "structure": {"cell": {"a": 7.879, "b": 13.647, "c": 9.249, "beta": 106.5}, "sites": [["Cs", "2a", 0, 0, 0], ["Cs", "4g", 0, 0.3319, 0], ["Sm", "4h", 0, 0.1665, 0.5], ["Tb", "2d", 0, 0.5, 0.5], ["Te", "4i", 0.2352, 0, 0.6944], ["Te", "8j", 0.2294, 0.3352, 0.6937]], "relaxed_in": "r²SCAN+rVV10", "starting_structure": "a calculated one from the Alexandria database"}, "values": {"refractive_index_at_long_wavelengths": 2.48, "electronic_permittivity": 6.15, "refractive_index_at_589_nm": 2.79, "refractive_index_at_589_nm_by_polarisation": {"perpendicular to the ab plane": 2.63, "along a": 2.87, "along b": 2.87}, "birefringence_at_long_wavelengths": 0.123, "birefringence_at_589_nm": 0.238, "abbe_number": null, "onset_of_direct_absorption_at_1_per_μm_eV": 2.69, "onset_above_band_gap_eV": 0.83, "onset_of_direct_absorption_at_10_per_μm_eV": 2.78, "direct_absorption_at_589_nm_per_μm": 0, "efficiency_of_an_ideal_solar_cell_0.5_μm_thick_by_direct_absorption_percent": 5.8}, "ground_state": {"method": "r²SCAN+rVV10", "program": "our DFT code", "energy_above_hull_meV_per_atom": 1, "magnetic_order_without_4f_moments": "none"}, "notes_on_the_results": {"notes": ["Every transition is moved up by 0.42 eV, which makes the least direct gap 2.47 eV, as in HSE06. The band gap in HSE06 is 1.87 eV, and without phonons nothing is absorbed between the two.", "The transition across r²SCAN+rVV10's least direct gap, at a point near k = (0.51, 0.3, −0.45), is forbidden or nearly so: its Kane energy 2|p|²/m is under 0.01 eV. The first transition at that point whose mean Kane energy is 1 eV or more lies 0.31 eV higher.", "The polarisations' onsets lie close together: their spread, from where one reaches 1 per μm to where all do, is 0.04 eV.", "Up to 9 eV, the mean ε₂, smoothed by 0.1 eV, has peaks of 10 at 3.2 eV, 9.1 at 5.2 eV and 8.2 at 6.0 eV.", "The mean index rises by 0.4344 from 656 to 486 nm, for an Abbe number of 4.1, which doesn't count, since the crystal absorbs at or near those wavelengths.", "Sunlight (AM1.5G) offers 17.8 mA/cm² above the band gap of 1.87 eV, of which a film 500 nm thick on a mirror, with no reflection at its front, absorbs 4.2 by direct transitions. With only the radiative loss of a perfect absorber with that gap, a film's efficiency would be 5.8%. With so indirect a gap a real film also absorbs with a phonon's help, as silicon does, and could be far more efficient.", "Spin–orbit coupling, which is left out, narrows the least direct gap by an estimated 0.13 eV, and may move the onsets by as much. A solar cell's efficiency could be far from this one.", "The remaining notes are on the crystal's structure and ground state.", "The ground state's band edges weren't searched for again with spin–orbit coupling, so its gap with that may be too wide."]}, "run_times": {"this_property": ["Our DFT code, HSE06 single point with band energies (12 atoms, 36 k-points, bands at 6 k-points): 7.0 min on 32 vCPUs (Intel Xeon).", "Our DFT code, r²SCAN+rVV10 single point with independent-particle optics (12 atoms, 40 k-points, 20-point k-mesh for the optics, 173 bands, k·p interpolation between the k-points): 4.4 min on 4 vCPUs (Intel Xeon).", "Our DFT code, r²SCAN+rVV10 single point with independent-particle optics (12 atoms, 40 k-points, 1 k-point for the optics, 42 empty bands): 88 s on 4 vCPUs (Intel Xeon).", "Together these used 4.1 vCPU-hours."]}}